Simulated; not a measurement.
{"material": "amorphous As₂₃In₇S₇₀", "nominal_atomic_percent": {"As": 23.0, "In": 7.0, "S": 70.0}, "how_its_cells_were_made": "A learned potential (a NEP) cooled 6 melts of about 100 atoms (starting temperature 1200 K) at 0.7 K/ps, under 0.3 GPa, and another, PET-MAD, annealed them. VASP, in r²SCAN+rVV10 without spin, then relaxed each glass's atoms and volume at 0 K. The melts were cooled under a load, which was chosen to bring six trial glasses near their measured densities. So fast a quench leaves more disorder than a real glass has, and the composition may really crystallise or unmix.", "cell": "Number 1 of 5. One cell's values scatter about the glass's.", "atoms_in_the_cell": {"As": 23, "In": 7, "S": 70}, "structure": {"method": "A learned potential's quench, last relaxed in r²SCAN+rVV10 by our DFT code.", "cubic_cell_side_angstrom": 13.889, "positions_angstrom": {"As": [[5.05, 3.17, 1.53], [7.86, 7.27, 12.31], [3.27, 9.57, 5.51], [1.51, 11.98, 2.46], [4.84, 9.98, 8.62], [6.43, 8.61, 0.95], [4.76, 6.8, 4.73], [2.65, 8.43, 10.64], [11.79, 11.49, 1.34], [2.82, 5.42, 9.71], [12.53, 13.38, 6.45], [11.59, 10.13, 11.41], [13.37, 3.98, 1.79], [6.72, 5.03, 8.59], [6.65, 1.46, 4.33], [6.51, 11.12, 12.53], [11.17, 2.21, 10.25], [2.23, 5.58, 0.95], [8.88, 13.35, 11.92], [3.26, 13.61, 4.92], [4.69, 3.76, 12.13], [0.6, 0.15, 9.53], [13.2, 4.66, 8.8]], "In": [[0.52, 12.21, 12.54], [8.1, 1.62, 1.12], [10.55, 2.77, 3.89], [7.58, 4.75, 5.19], [11.62, 1.62, 0.02], [0.54, 8.94, 1.24], [0.35, 1.27, 3.57]], "S": [[10.77, 5.08, 11.47], [12.18, 12.91, 13.47], [3.64, 12.01, 3.28], [2.06, 5.77, 3.37], [11.92, 8.64, 5.84], [0.7, 10.12, 3.4], [12.17, 9.52, 0.3], [4.44, 5.41, 1.11], [8.1, 9.86, 3.4], [9.5, 4.9, 3.73], [5.37, 0.1, 5.59], [0.13, 1.87, 1.11], [2.56, 9.75, 8.82], [9.31, 13.73, 5.63], [10.73, 0.04, 9.52], [9.54, 11.69, 1.02], [2.77, 1.54, 3.7], [1.99, 13.66, 11.25], [8.0, 3.65, 7.42], [6.76, 7.03, 5.73], [12.26, 7.95, 11.19], [1.36, 12.74, 7.77], [10.25, 0.97, 2.24], [7.08, 3.85, 0.83], [8.69, 0.06, 9.73], [1.96, 11.1, 0.37], [7.67, 8.64, 10.4], [9.8, 8.31, 5.68], [2.15, 1.73, 8.9], [12.86, 1.95, 11.66], [9.0, 11.66, 3.0], [13.61, 11.58, 7.29], [10.51, 12.25, 6.41], [11.84, 5.72, 7.32], [5.71, 7.74, 12.83], [5.03, 12.01, 9.7], [12.36, 2.66, 8.32], [5.58, 3.45, 4.43], [1.56, 2.45, 7.07], [10.34, 10.39, 9.41], [13.0, 6.94, 2.42], [6.75, 13.4, 12.66], [9.25, 1.57, 12.72], [4.15, 2.13, 13.51], [6.19, 0.57, 2.29], [3.43, 7.49, 6.46], [10.14, 1.61, 6.14], [8.56, 8.57, 0.15], [9.49, 5.2, 9.9], [4.86, 3.56, 8.81], [12.99, 3.41, 4.11], [9.48, 8.34, 3.67], [9.42, 8.58, 9.33], [4.39, 6.98, 10.09], [4.45, 8.84, 3.73], [5.77, 10.78, 0.73], [11.03, 6.89, 12.47], [11.47, 4.1, 0.75], [13.6, 10.75, 10.69], [2.52, 4.22, 11.6], [12.95, 13.21, 4.25], [7.64, 4.46, 10.6], [1.08, 6.87, 10.05], [0.3, 6.61, 3.97], [2.41, 7.68, 0.27], [12.22, 7.78, 7.63], [4.46, 11.28, 11.53], [4.99, 10.77, 6.54], [5.15, 2.29, 10.36], [1.19, 4.43, 7.36]]}}, "density": {"method": "The volume that VASP's r²SCAN+rVV10 gave after the learned potential's quench.", "known_error": "It was about 4% under the measured density in 32 chalcogenide glasses and films.", "g_per_cm3": 2.96}, "thermal_conductivity": {"method": "Calculated by the harmonic theory of Allen and Feldman, in r²SCAN+rVV10 without spin, by our plane-wave PAW DFT code. That relaxed the cell's atoms again at its volume, to 0.003 eV/Å, and found its force constants by perturbation theory, at 300 eV and Γ. They were interpolated to 4×4×4 wavevectors. The long-ranged forces of the Born charges are left out in this cell, where the filled and empty levels at that k-point, which may be a defect's, lie within 0.5 eV, and the levels there are smeared by 0.05 eV. A mode's diffusivity sums its couplings to the others by the heat flux, and we gave that sum's delta function a Gaussian's standard deviation of 0.54 meV, which is four spacings of the lower half of the modes. The modes have Bose–Einstein statistics, and the structure is frozen at every temperature. Anharmonicity, the long free paths of sound waves, any electrons' heat and a film's interfaces are left out.", "known_error": "It usually reads low, and it failed its check on changes. For about 35 chalcogenide glasses and films at room temperature, it gave a median of about 0.75 of the measured value, and 0.6 to 1.15 for eight in ten. Most bulk selenides read about 0.7, as did Ge₂Sb₂Te₅, the best-measured film, while one laboratory's films and two Te-rich glasses mostly read high. It followed the changes among bulk Ge–Ga–Se glasses, but among like tellurides it did worse than assuming none. Other temperatures are unchecked, and many such glasses soften or crystallise below 600 K.", "at_300_k_w_per_m_k": 0.181, "along_x_y_and_z_at_300_k_w_per_m_k": [0.182, 0.19, 0.172], "by_temperature_w_per_m_k": {"100 K": 0.157, "150 K": 0.17, "200 K": 0.176, "250 K": 0.179, "300 K": 0.181, "400 K": 0.183, "500 K": 0.184, "600 K": 0.185}}, "notes_on_the_results": {"remarks": ["One melt gave no relaxation. The relaxation stalled."]}, "run_times": ["r²SCAN+rVV10 relaxation, perturbation theory and Allen–Feldman sums in our DFT code (100 atoms): 572 s on 16 vCPUs (AMD EPYC)."]}